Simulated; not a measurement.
{"material": "A free film of antipolar orthorhombic (Pbca) ZrO2 with (201) faces, 8 layers of cations thick, at its crystal's own lattice, bare", "series": ["A free film of ZrO2, about 1.5 nm thick, at its crystal's own lattice, bare. What changes is the phase and its face.", "A free film of a compound in the phase antipolar orthorhombic (Pbca) with (201) faces, 8 layers of cations thick, at its crystal's own lattice, bare. What changes is the compound.", "A free film of ZrO2 with faces that come from the fluorite cube's {110}, 8 layers of cations thick, at its crystal's own lattice, bare. What changes is the phase and its face.", "A free film of antipolar orthorhombic (Pbca) ZrO2 with (201) faces, at its crystal's own lattice, bare. What changes is the thickness.", "A free film of antipolar orthorhombic (Pbca) ZrO2 with (201) faces, 8 layers of cations thick, at its crystal's own lattice, with both faces ended alike. What changes is the ending."], "method": "Plane-wave PAW DFT in VASP 6.6.1, with static nuclei and a 600 eV cutoff, on a neutral periodic film of Zr32O64 with 14 Å of vacuum and a dipole correction. It was cut from the crystal's r²SCAN+rVV10 structure (indexed on a cell of 10.068, 5.263 and 5.085 Å at 90.0°, 90.0° and 90.0°), with a face of 5.263 × 14.311 Å at 90.0°. Energies are on a 2×1 k-mesh that is shifted off Γ. Levels are on a 2×2 one with Γ, which can miss a band's edge, and so are HSE06's energies, as differences from r²SCAN+rVV10's. One-shot HSE06 is HSE06's energy and levels on r²SCAN+rVV10's orbitals, without self-consistency. There is no vibrational energy, substrate or electrode. The learned potential PET-MAD, with an electrostatic term of ours, relaxed 2581 arrangements of a face on 5 cuts of the crystal, with the inside held, and then 102 whole films. It also relaxed 6 starts made from the forms that like films take at another thickness or strain, in a smaller cell or in a like compound. With steps from PET-MAD, r²SCAN+rVV10 relaxed 2 structures, and this is the lowest that keeps the phase. The others ended +0.39 eV from it. No larger cell was searched, and no other phase unless this film or a like one fell into it. Every atom was free, with no symmetry. The other functionals' values are single points on that structure and on its crystal's. By our own marks, a film keeps its phase if at most a twentieth of its middle layers' bonds break, as few are new, and as vectors they lie within 0.35 Å of the crystal's on average. A bond that moves by over 1.2 Å counts as broken.", "known_errors": ["r²SCAN+rVV10's bare surface energies, as means over Wulff shapes, against 17 measured on oxides, nearly all by calorimetry on powders: 28% off on average (our mark is 25%), and 7 are too large in size; the changes between them are 79% off (mark 50%), and 37 of 49 go the right way. This missed our marks. The measurements disagree too: monoclinic ZrO2 has 3.45 J/m² by its heat of solution (Radha et al., 2009), and 1.93 by that of adsorbing water (Drazin and Castro, 2015).", "r²SCAN+rVV10's shifts of the outer atoms, against 18 from diffraction on TiO2, Al2O3, MgO and ZnO: 64% off on average (our mark is 40%), and 12 are too large in size; 16 of 18 have the right sign. This missed our marks.", "The crystals' ionisation energies in HSE06, one-shot or self-consistent, against 9 from photoemission on oxides and GaN: 7% off on average (our mark is 10%), and 3 are too large in size; the changes between them are 71% off (mark 50%), and 24 of 27 go the right way. This missed our marks.", "A search with twice the effort, from another seed, found a lower form, by over 0.02 J/m², in 0 of 40 bare films that keep their phase. The largest gain was 0.00 J/m², or 0% of their mean surface energy.", "The records give the forms so found, but a film with no such start may have missed as much.", "In PBEsol, Quantum ESPRESSO's energies for each area differ from VASP's by 1.1% on average, in 82 of our bare films.", "On average over the 319 of our bare ZrO2 films that had both, one-shot HSE06 differs from self-consistent HSE06 by 0.2% in the energy for each area, +0.05 eV (+0.6%) in the ionisation energy and +0.12 eV (+2.4%) in the gap."], "thickness_at_the_crystal's_density_nm": 1.43, "r²SCAN+rVV10_phase": "Of the 162 bonds that its middle has as cut, it has broken 0, and it has made 0 new. As vectors they lie 0.21 Å from the crystal's. The coordination there is 6.8. So it keeps its phase.", "energies": {"about": "The film's energy over that of its crystal, for the area of its two faces, so it's their mean.", "surface_energy_J_per_m2": {"r²SCAN+rVV10": 1.764, "r²SCAN": 1.529, "PBEsol": 1.443, "LDA": 1.685, "one-shot HSE06": 1.447, "spread_as_percent_of_the_main_value": 18}, "the_compound's_usual_phase": "monoclinic (P2₁/c)", "the_film's_energy_over_that_phase's_crystal_meV_per_cation": {"r²SCAN+rVV10": 539.4, "r²SCAN": 489.1, "PBEsol": 465.0, "LDA": 521.5, "one-shot HSE06": 479.6}, "its_own_crystal's_part_of_that_meV_per_cation": {"r²SCAN+rVV10": 21.0, "r²SCAN": 39.8, "PBEsol": 41.0, "LDA": 26.4, "one-shot HSE06": 54.5}}, "r²SCAN+rVV10_stress": {"about": "The film's stress beyond its crystal's, as the mean of its two faces. It's positive where a face would shrink, and x is along the cell's first axis.", "surface_stress_N_per_m": {"xx": -0.91, "yy": 6.96, "xy": 0.0}}, "levels_eV": {"the_top's_vacuum_over_the_bottom's": {"r²SCAN+rVV10": 0.0, "r²SCAN": 0.0, "PBEsol": 0.0, "LDA": 0.0}, "about_the_edges": "Against the vacuum beside each face. The film's own edges are its last filled and first empty levels, wherever in the film they lie. The crystal's edges are those of the bulk, placed by the mean potential at the middle layers' cations, so they leave out surface states and confinement.", "the_film's_own_edges": {"r²SCAN+rVV10": {"top": {"ionisation_energy": 6.08, "electron_affinity": 2.04}, "bottom": {"ionisation_energy": 6.08, "electron_affinity": 2.04}, "gap": 4.04}, "one-shot HSE06": {"top": {"ionisation_energy": 6.8, "electron_affinity": 1.58}, "bottom": {"ionisation_energy": 6.8, "electron_affinity": 1.58}, "gap": 5.22}}, "the_crystal's_edges": {"r²SCAN+rVV10": {"top": {"ionisation_energy": 6.41, "electron_affinity": 2.06}, "bottom": {"ionisation_energy": 6.41, "electron_affinity": 2.06}, "gap": 4.36}, "one-shot HSE06": {"top": {"ionisation_energy": 7.17, "electron_affinity": 1.59}, "bottom": {"ionisation_energy": 7.16, "electron_affinity": 1.59}, "gap": 5.57}}}, "r²SCAN+rVV10_structure": {"about": "Coordinations are Hoppe's effective ones, with their weighted bond lengths. An anion's charge is Bader's, with its hydrogens'. A face's anions are those down to 1.2 Å under its outer layer of cations.", "space_group_within_0.05_A": "P2_1", "its_cut_leaves_two_like_faces": true, "the_crystal": {"coordination": 6.8, "bond_A": 2.151, "bader_charge_e": 2.68, "anions": ["8 O on 3 cations at 2.12 Å, -1.34 e", "8 O on 4 cations at 2.19 Å, -1.35 e"]}, "layers_of_cations_from_the_top": {"coordination": [4.8, 6.5, 6.9, 6.8, 6.8, 6.9, 6.5, 4.8], "bond_A": [2.061, 2.15, 2.168, 2.152, 2.152, 2.168, 2.15, 2.061], "bader_charge_e": [2.6, 2.66, 2.67, 2.68, 2.68, 2.67, 2.66, 2.6]}, "spacings_between_them_A": [1.703, 1.777, 1.793, 1.765, 1.793, 1.777, 1.703], "their_changes_from_the_crystal's_percent": [-4.8, -0.6, 0.2, -1.3, 0.2, -0.6, -4.8], "each_face's_anions_and_any_foreign_ones_inside": {"top": ["2 O on 2 cations at 2.06 Å, -1.33 e", "6 O on 3 cations at 2.14 Å, -1.31 e"], "bottom": ["2 O on 2 cations at 2.06 Å, -1.33 e", "6 O on 3 cations at 2.14 Å, -1.31 e"]}, "cell_A": [[5.263, 0.0, 0.0], [0.0, 14.311, 0.0], [0.0, 0.0, 28.0]], "fractional_positions": {"O": "0.9909 0.7828 0.7497; 0.9783 0.2809 0.7482; 0.2427 0.5171 0.7353; 0.2393 0.0164 0.7318; 0.7634 0.5374 0.7216; 0.7678 0.0345 0.7212; 0.3934 0.6711 0.6956; 0.3748 0.1652 0.6882; 0.2712 0.3794 0.6728; 0.2825 0.8802 0.6687; 0.8921 0.7088 0.6631; 0.8615 0.1908 0.6627; 0.7625 0.3982 0.6612; 0.7572 0.8955 0.6603; 0.1028 0.5450 0.6429; 0.1258 0.0285 0.6265; 0.5902 0.6095 0.6141; 0.6236 0.0654 0.6043; 0.2546 0.2542 0.6022; 0.2377 0.7569 0.5996; 0.7452 0.2801 0.5889; 0.4059 0.4395 0.5880; 0.7504 0.7834 0.5855; 0.8944 0.4958 0.5601; 0.3716 0.9052 0.5589; 0.8790 0.9486 0.5390; 0.2387 0.1286 0.5378; 0.2540 0.6289 0.5373; 0.7567 0.1514 0.5271; 0.1178 0.3327 0.5260; 0.7454 0.6520 0.5250; 0.6140 0.3765 0.5021; 0.1140 0.7799 0.4979; 0.2453 0.5043 0.4750; 0.6178 0.8237 0.4740; 0.2566 0.0049 0.4730; 0.7539 0.5275 0.4627; 0.7387 0.0278 0.4623; 0.3790 0.2077 0.4611; 0.8715 0.2512 0.4411; 0.3944 0.6605 0.4399; 0.2503 0.3730 0.4145; 0.9059 0.7169 0.4120; 0.2451 0.8762 0.4111; 0.7375 0.3995 0.4004; 0.7544 0.9022 0.3978; 0.1236 0.0910 0.3957; 0.0901 0.5469 0.3859; 0.6257 0.1278 0.3735; 0.6026 0.6114 0.3571; 0.2571 0.2608 0.3397; 0.2624 0.7581 0.3389; 0.3613 0.9656 0.3374; 0.3919 0.4476 0.3369; 0.7823 0.2762 0.3313; 0.7711 0.7770 0.3273; 0.8746 0.9911 0.3119; 0.8931 0.4853 0.3044; 0.2676 0.1219 0.2788; 0.2633 0.6189 0.2784; 0.7390 0.1400 0.2683; 0.7425 0.6393 0.2647; 0.4782 0.8755 0.2518; 0.4904 0.3736 0.2503", "Zr": "0.0314 0.1493 0.7209; 0.9956 0.4160 0.7207; 0.0343 0.6490 0.7197; 0.0007 0.9082 0.7180; 0.4840 0.0172 0.6691; 0.4743 0.5212 0.6672; 0.5332 0.2758 0.6510; 0.5350 0.7645 0.6488; 0.0461 0.3950 0.5993; 0.0373 0.8898 0.5976; 0.9633 0.6411 0.5928; 0.9645 0.1435 0.5925; 0.4642 0.2639 0.5332; 0.4644 0.7590 0.5317; 0.5306 0.5205 0.5312; 0.5294 0.0215 0.5301; 0.0294 0.1349 0.4700; 0.0306 0.6359 0.4688; 0.9644 0.3974 0.4683; 0.9641 0.8925 0.4668; 0.4644 0.0129 0.4076; 0.4632 0.5153 0.4072; 0.5372 0.2666 0.4024; 0.5460 0.7614 0.4007; 0.0348 0.3918 0.3512; 0.0330 0.8806 0.3490; 0.9742 0.6352 0.3328; 0.9838 0.1392 0.3309; 0.5005 0.2481 0.2820; 0.5340 0.5074 0.2803; 0.4955 0.7404 0.2793; 0.5312 0.0071 0.2791"}}, "run_times": ["a crystal's r²SCAN+rVV10 relaxation in VASP, with steps from PET-MAD, 10 runs (12 to 24 atoms): 274 to 1,537 s each on 16 vCPUs (AMD EPYC, Intel Xeon).", "a search of the faces with the learned potential PET-MAD, 6 runs (96 atoms): 276 to 1,159 s each on 16 vCPUs (AMD EPYC, Intel Xeon).", "a film's r²SCAN+rVV10 relaxation in VASP, with steps from PET-MAD, 2 runs (96 atoms): 838 to 1,436 s each on 32 vCPUs (AMD EPYC, Intel Xeon).", "relaxations with the learned potential PET-MAD, 3 runs (96 atoms): 59 to 150 s each on 8 vCPUs (AMD EPYC).", "a film's single points in VASP, in r²SCAN+rVV10, r²SCAN, PBEsol and the LDA, with Bader's charges by critic2 (96 atoms): 2,477 s on 32 vCPUs (AMD EPYC).", "a film's one-shot HSE06 single point in VASP, after one in r²SCAN+rVV10 (96 atoms): 2,743 s on 32 vCPUs (AMD EPYC).", "a crystal's single points in VASP, in r²SCAN+rVV10, r²SCAN, PBEsol and the LDA, with Bader's charges by critic2, 3 runs (12 to 24 atoms): 179 to 523 s each on 16 vCPUs (AMD EPYC).", "a crystal's one-shot HSE06 single point in VASP, after one in r²SCAN+rVV10, 2 runs (24 atoms): 330 to 877 s each on 16 vCPUs (AMD EPYC).", "a crystal's one-shot HSE06 single point in VASP, after one in r²SCAN+rVV10 (12 atoms): 197 s on 8 vCPUs (AMD EPYC).", "a crystal's r²SCAN+rVV10 relaxation in VASP, with steps from PET-MAD, 2 runs (12 atoms): 330 to 446 s each on 8 vCPUs (Intel Xeon)."]}